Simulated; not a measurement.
{"title": "First ligand exchange, on hydroxylated monoclinic ZrO₂(-111), with 4.5 bridging OH per nm²: Ti(OiPr)₄ binds at O–H and loses OiPr as iPrOH", "sort": "first ligand exchange", "process": "Steps of this sort occur in a precursor's half-cycle of atomic layer deposition. These molecules and this surface are one of many combinations that were calculated for comparison, and need not be a working process.", "equation": "O–H* + Ti(OiPr)₄ → O–Ti(OiPr)₃* + iPrOH", "notation": "A star marks what is bound to the surface. OiPr is isopropoxo.", "surface": "hydroxylated monoclinic ZrO₂(-111), with 4.5 bridging OH per nm²", "molecules": ["Ti(OiPr)₄, tetraisopropoxotitanium (TTIP)", "iPrOH, isopropanol"], "series": [{"series": "on several surfaces: Ti(OiPr)₄ binds at X–H and loses OiPr as iPrOH", "what_changes": "the surface", "here": "hydroxylated monoclinic ZrO₂(-111), with 4.5 bridging OH per nm²"}, {"series": "on hydroxylated monoclinic ZrO₂(-111), with 4.5 bridging OH per nm²: M(OiPr)₄ binds at O–H and loses OiPr as iPrOH", "what_changes": "the central atom M", "here": "Ti"}, {"series": "on hydroxylated monoclinic ZrO₂(-111), with 4.5 bridging OH per nm²: TiL₄ binds at O–H and loses L as HL", "what_changes": "the ligand L", "here": "OiPr"}], "method": {"slab": "The slab was cut from the bulk crystal, with 3 trilayers, of which the lowest is held. Water was split on it, at places that were sought with the learned potential PET-MAD and ranked in r²SCAN+rVV10. Its back has the same ending, which is held too. The cell has r²SCAN+rVV10's own lattice constants. Every OH bridges two Zr, whereas half of those on the like face of HfO₂ are terminal, so the two differ in their sites as well as their cation. For this record DFT relaxed all but the 45 held atoms of the slab's 126 (Zr₃₆H₁₂O₇₈), in a periodic cell of 11.97 by 12.18 Å at 114° (1.33 nm²) that is 30 Å high. Any DFT that went into making the slab beforehand, as for its lattice constants, was done in our DFT code, another plane-wave PAW code.", "dft": "Plane-wave PAW DFT in VASP 6.6.1, with a cutoff of 500 eV, the Γ point alone, Gaussian smearing of 0.01 eV and a dipole correction. Each gas is one molecule in a box, at the same cutoff. The PAW datasets are VASP's C_GW_new, H_GW, O_GW_new, Ti_sv_GW and Zr_sv_GW, whose projectors are applied in real space on slabs. Structures were converged on r²SCAN+rVV10's own forces, to 0.03 eV/Å unless a doubt says otherwise, by our optimiser, in which a learned potential only chooses the next point. Each energy is then a single point from a fresh start, with its total moment held at a whole number. Where a closed shell on a slab had orbitals that polarise easily, or a narrow gap, a start with opposed moments was tried too, and a triplet if that won, if the gap was narrow or, in r²SCAN+rVV10, if one atom had filled and empty levels close together. A molecule with a small gap was tried at other total moments. Other methods began from r²SCAN+rVV10's moments, and on a slab kept an open shell's total. The lowest state is given, and that search can miss a lower one. The values in HSE06-D3(BJ), rev-vdW-DF2 and RPBE are such single points on r²SCAN+rVV10's structures, and not those methods' own minima or saddles. RPBE has no dispersion term, so can put a state that dispersion binds, as it does a large adsorbed molecule, far too high. Short launches in RPBE start each run, seed its spins, and print the charges of r²SCAN+rVV10's orbitals, which they then hold still. Their energies and forces, of which VASP can warn, aren't used.", "search": "Paths were searched with the potential PET-MAD (PET-MAD-S 1.6, learned from r²SCAN without spin), with D3(BJ) added. From 22 choices of reacting atoms it relaxed 260 poses with the bonds half made, tried to climb from 39 of them to saddles, and drove the bonds from 20 other starts, and found 36 paths, repeats included. The choices were of these sorts: at an OH bonded to two Zr, with that group's own hydrogen; at an O atom bonded to three Zr, with the proton of a neighbour, an OH bonded to two Zr; at an OH bonded to two Zr, with that group's own hydrogen, from a start that also touches an O atom bonded to three Zr. A second learned potential made 192 further searches for saddles and relaxed 200 poses of the adsorbed gas. The path that is given began as the second potential's proposal. 9 of the lowest paths were then tried in DFT. The record gives one that runs downhill from the gas if there is one, and otherwise the lowest, preferring those without side reactions. Each saddle has a negative curvature in DFT, and was followed down on both sides. A lower path, or another reaction altogether, may exist. Any barrier between the gas and the path's start wasn't searched for in DFT.", "zero_point_terms": "They are harmonic, from the vibrations of 13 atoms at and around the reacting bonds, with all the others held. Each is for r²SCAN+rVV10's own states, and needn't suit a method whose value is between others. None is given for a value whose free molecule isn't wholly among those atoms. DFT's are from central differences of 0.03 Å, which soften the turning of an X–H, so that a free H₂'s or HF's reads up to about 200i cm⁻¹. "}, "known_errors": ["This sort of step missed our check against measurements. Against 4 measured apparent activation energies, of silanes with silica's OH and of water with Al–CH₃, with zero-point terms added, r²SCAN+rVV10 was off by 0.27 eV on average (31% of their mean size), and too low in 2. On the same structures the error was 0.26 eV (30%) in HSE06-D3(BJ), 0.28 eV (33%) in rev-vdW-DF2, 0.48 eV (56%) in RPBE. Of 5 differences over 0.3 eV between those cases, r²SCAN+rVV10 had the right sign in 3, and was off by 0.45 eV (55%) on average. One reference was measured in supercritical CO₂, and one is our slope through two measured rates. No barrier of a metal precursor, or on a nitride, was checked. As a rough test of energies, one molecule's ligand exchanges in r²SCAN+rVV10 released this share of a whole cycle's measured heat, which includes the film's condensation: 72% for Al₂O₃. These checks, and any counts of repeated searches, are from calculations in our DFT code, another code. On our DFT code's structures for 81 cases, VASP's barriers and energies differed from that code's by a mean 0.016 eV in r²SCAN+rVV10 (1.4% of their mean size), by 0.009 eV or less in HSE06-D3(BJ) and RPBE (under 1%), and by 0.031 eV in rev-vdW-DF2 (3%). In the 38 quickest of 64 cases that were repeated whole, r²SCAN+rVV10's values differed by a median 0.013 eV (1%). But three of those searches ended with another path or site, and had values up to fourfold, or 1.5 eV, apart.", "In 97 random steps of this kind, searched with one potential, a second search with twice the tries found a path more than 0.1 eV lower, or one with no barrier, in 16, where barriers averaged 0.9 eV. Three slower ones hadn't ended, and neither search can find a mechanism that wasn't among its routes.", "In our DFT code, a finer k-mesh moved barriers and reaction energies by under 0.01 eV on average (under 1%), and by 0.17 eV at most.", "Energies are electronic ones, extrapolated to no smearing, with no zero-point, thermal or entropy terms and no spin–orbit coupling. They hold for this slab and coverage, and the slab's size wasn't varied for this case."], "reacting_bonds": {"site_and_mechanism": "at an OH bonded to two Zr, with that group's own hydrogen, from a start that also touches an O atom bonded to three Zr", "bonds_to_form": ["H125–O142", "Ti127–O119"], "bonds_to_break": ["O119–H125"], "pairs_that_the_search_drew_together": ["Ti127–O107"], "bonds_free_to_break_or_stay": ["Ti127–O142"]}, "outcome": "One saddle was found on the path.", "values": [{"quantity": "barrier", "definition": "The energy of the saddle less that of the path's start.", "eV": {"r²SCAN+rVV10": 0.83, "HSE06-D3(BJ)": 0.81, "rev-vdW-DF2": 0.77, "RPBE": 0.67}, "agreement": "The slab's 3 methods with dispersion span 0.06 eV, or 7% of r²SCAN+rVV10's value.", "zero_point_term_to_add_eV": {"r²SCAN+rVV10": -0.1}}, {"quantity": "saddle's energy from the gas", "definition": "The energy of the saddle less that of the reactants apart. It's negative where the saddle lies below the gas's level.", "eV": {"r²SCAN+rVV10": -2.62, "HSE06-D3(BJ)": -2.88, "rev-vdW-DF2": -2.12, "RPBE": 0.9}, "agreement": "The slab's 3 methods with dispersion agree on the sign, and span 0.76 eV, or 29% of r²SCAN+rVV10's value. RPBE, without dispersion, has the opposite sign to r²SCAN+rVV10."}, {"quantity": "reverse barrier", "definition": "The energy of the saddle less that of the path's end.", "eV": {"r²SCAN+rVV10": 0.08, "HSE06-D3(BJ)": 0.1, "rev-vdW-DF2": 0.06, "RPBE": 0.14}, "agreement": "The slab's 3 methods with dispersion span 0.04 eV.", "zero_point_term_to_add_eV": {"r²SCAN+rVV10": -0.12}}, {"quantity": "largest rise", "definition": "Each method's own largest rise from one state to a later one, between the reactants and the products, among the states that it calculated. In r²SCAN+rVV10 it's from the path's start to the saddle.", "eV": {"r²SCAN+rVV10": 0.83, "HSE06-D3(BJ)": 0.81, "rev-vdW-DF2": 0.77, "RPBE": 0.9}, "agreement": "The slab's 3 methods with dispersion span 0.06 eV, or 7% of r²SCAN+rVV10's value.", "zero_point_term_to_add_eV": {"r²SCAN+rVV10": -0.1}}, {"quantity": "adsorption energy", "definition": "The energy of the path's start less that of the reactants apart. It's negative where the gas binds. The value includes a change of the surface's own, in which Zr103–O119 parted. Only places near the reacting sites were searched.", "eV": {"r²SCAN+rVV10": -3.45, "HSE06-D3(BJ)": -3.69, "rev-vdW-DF2": -2.89, "RPBE": 0.23}, "agreement": "The slab's 3 methods with dispersion agree on the sign, and span 0.80 eV, or 23% of r²SCAN+rVV10's value. RPBE, without dispersion, has the opposite sign to r²SCAN+rVV10."}, {"quantity": "reaction energy", "definition": "The energy of the products apart less that of the reactants apart. It's negative where the step releases energy. The surface after was relaxed from this path's end, and may not be in its lowest form.", "eV": {"r²SCAN+rVV10": -2.75, "HSE06-D3(BJ)": -3.11, "rev-vdW-DF2": -2.36, "RPBE": -0.52}, "agreement": "The slab's 3 methods with dispersion agree on the sign, and span 0.75 eV, or 27% of r²SCAN+rVV10's value. RPBE, without dispersion, has the same sign as r²SCAN+rVV10."}, {"quantity": "reaction energy to the lowest product found", "definition": "The same equation's energy, to the lowest product of a separate search over sites and conformers, which a learned potential proposed and DFT relaxed. No path to that product was calculated. This case's series take this value. Its route or site, before it relaxed: at an OH bonded to two Zr, with that group's own hydrogen, from a start that also touches an O atom bonded to three Zr. In it O107 is bonded to Ti127, Zr103, Zr100 and Zr97; O119 is bonded to Ti127 and Zr97; Ti127 is bonded to O119, O164, O153, O142 and O107.", "eV": {"r²SCAN+rVV10": -2.83, "HSE06-D3(BJ)": -3.19, "rev-vdW-DF2": -2.44, "RPBE": -0.62}, "agreement": "The slab's 3 methods with dispersion agree on the sign, and span 0.75 eV, or 27% of r²SCAN+rVV10's value. RPBE, without dispersion, has the same sign as r²SCAN+rVV10."}, {"quantity": "reaction energy before anything leaves", "definition": "The energy of the path's end less that of the reactants apart.", "eV": {"r²SCAN+rVV10": -2.7, "HSE06-D3(BJ)": -2.98, "rev-vdW-DF2": -2.18, "RPBE": 0.77}, "agreement": "The slab's 3 methods with dispersion agree on the sign, and span 0.80 eV, or 30% of r²SCAN+rVV10's value. RPBE, without dispersion, has the opposite sign to r²SCAN+rVV10."}, {"quantity": "desorption energy of what leaves", "definition": "The energy of the products apart less that of the path's end. It includes the surface's relaxation afterwards, and no barrier to it was searched for.", "eV": {"r²SCAN+rVV10": -0.05, "HSE06-D3(BJ)": -0.13, "rev-vdW-DF2": -0.18, "RPBE": -1.28}, "agreement": "The slab's 3 methods with dispersion agree on the sign, and span 0.13 eV. RPBE, without dispersion, has the same sign as r²SCAN+rVV10."}], "rate_constants": {"about": "log₁₀ of rates in s⁻¹ over one saddle at one site, by harmonic transition-state theory. Each takes its method's energies, and r²SCAN+rVV10's quantum vibrations of the atoms that the zero-point terms cover, with those under 50 cm⁻¹ raised to that. The spread is that of the methods with dispersion. It isn't the whole error, since tunnelling, other paths, anharmonic motion and the other atoms' entropy are left out. None is given where a barrier is too low for the theory, or from a molecule that the method binds by under 3kT. They haven't been checked against measurements, and aren't rates of growth or etching.", "tables": [{"of": "From the path's start over the saddle. The molecule can desorb instead, so this doesn't rank gases by how readily they react.", "rates": [{"celsius": 100, "log10_per_second": {"r²SCAN+rVV10": 2.8, "HSE06-D3(BJ)": 3.0, "rev-vdW-DF2": 3.6, "RPBE": null}, "spread_in_decades": 0.8}, {"celsius": 200, "log10_per_second": {"r²SCAN+rVV10": 4.9, "HSE06-D3(BJ)": 5.1, "rev-vdW-DF2": 5.6, "RPBE": null}, "spread_in_decades": 0.7}, {"celsius": 300, "log10_per_second": {"r²SCAN+rVV10": 6.3, "HSE06-D3(BJ)": 6.4, "rev-vdW-DF2": 6.8, "RPBE": null}, "spread_in_decades": 0.5}, {"celsius": 400, "log10_per_second": {"r²SCAN+rVV10": 7.2, "HSE06-D3(BJ)": 7.4, "rev-vdW-DF2": 7.7, "RPBE": null}, "spread_in_decades": 0.5}]}]}, "notes": ["HSE06-D3(BJ)'s exact exchange is on VASP's coarser grid (PRECFOCK = Fast). "], "states": {"about": "All of these are r²SCAN+rVV10's, unless a key names another method. An atom's number is its place in the cell, and a bonded neighbour is any atom within about 1.3 times the sum of the covalent radii, which at a saddle can be a mere contact. Energies count from the surface before the step, with any arriving gas far away. An imaginary wavenumber is from DFT's curvature along a direction that the optimiser's model gave, so its size is roughly a lower limit. Stiff vibrations are the harmonic ones above 1300 cm⁻¹, of the atoms around the reacting bonds alone. A slab's gap and edges are those of the whole thin slab at its k-points, surface states and underside included, so they aren't the material's own. Where a molecule has no bound empty level, its LUMO is a state of its box. The dipole is the whole cell's, and is positive where its positive end is on top. Bader's charges are from VASP's smooth valence density, in basins that critic2 found, and in tests lay up to 0.23 e from those of our DFT code (about 6% of Si's, and 10% of H's). ", "in_order": [{"state": "the surface before the step", "is": "a minimum", "lengths_Å": {"O119–H125": 0.97}, "stiff_vibrations_per_cm": [3744], "bonded_neighbours_Å": {"O107": "Zr100 2.05, Zr103 2.17, Zr97 2.20", "O119": "H125 0.97, Zr97 2.19, Zr103 2.36", "H125": "O119 0.97"}, "bader_charges_e": {"O107": -1.3, "O119": -1.33, "H125": 0.63}, "gap_eV": {"r²SCAN+rVV10": 4.43, "HSE06-D3(BJ)": 5.54}, "band_edges_from_the_vacuum_eV": {"r²SCAN+rVV10": {"highest_filled": -6.53, "lowest_empty": -2.1}, "HSE06-D3(BJ)": {"highest_filled": -7.23, "lowest_empty": -1.69}}, "dipole_e_Å": -0.01}, {"state": "the arriving gas", "is": "a molecule of TiC₁₂H₂₈O₄", "lengths_Å": {"Ti127–O142": 1.8}, "stiff_vibrations_per_cm": [1301, 1337, 2972], "bonded_neighbours_Å": {"Ti127": "O131 1.79, O142 1.80, O153 1.81, O164 1.81", "O142": "C140 1.41, Ti127 1.80"}, "bader_charges_e": {"Ti127": 2.23, "O142": -1.16}, "homo_lumo_gap_eV": {"r²SCAN+rVV10": 4.68, "HSE06-D3(BJ)": 5.95}}, {"state": "the path's start", "is": "a minimum", "energy_eV": -3.45, "lengths_Å": {"H125–O142": 2.66, "Ti127–O119": 2.13, "O119–H125": 0.96, "Ti127–O107": 2.04, "Ti127–O142": 1.81}, "stiff_vibrations_per_cm": [1345, 2945, 3825], "bonded_neighbours_Å": {"O107": "Ti127 2.04, Zr100 2.21, Zr103 2.27, Zr97 2.35", "O119": "H125 0.96, Ti127 2.13, Zr97 2.13", "H125": "O119 0.96", "Ti127": "O142 1.81, O131 1.91, O153 1.96, O164 2.00, O107 2.04, O119 2.13", "O142": "C140 1.41, Ti127 1.81"}, "bader_charges_e": {"O107": -1.32, "O119": -1.32, "H125": 0.62, "Ti127": 2.33, "O142": -1.15, "sum over the atoms from the gas": -0.05}, "gap_eV": {"r²SCAN+rVV10": 3.59, "HSE06-D3(BJ)": 4.89}, "dipole_e_Å": 0.47, "other_bonds_since_the_reactants": "Zr100–O153 and Zr103–O164 formed, and Zr103–O119 parted"}, {"state": "the saddle", "is": "a saddle", "energy_eV": -2.62, "lengths_Å": {"H125–O142": 1.13, "Ti127–O119": 2.01, "O119–H125": 1.29, "Ti127–O107": 1.91, "Ti127–O142": 2.08}, "angles_deg": {"O119–H125–O142": 138, "Ti127–O142–H125": 77, "H125–O119–Ti127": 77, "O142–Ti127–O119": 67}, "imaginary_wavenumber_per_cm": 722, "stiff_vibrations_per_cm": [1347, 1928, 2991], "bonded_neighbours_Å": {"O107": "Ti127 1.91, Zr100 2.21, Zr103 2.29, Zr97 2.41", "O119": "Ti127 2.01, Zr97 2.04", "H125": "O142 1.13, Ti127 2.13", "Ti127": "O131 1.87, O107 1.91, O153 1.96, O164 2.01, O119 2.01, O142 2.08, H125 2.13", "O142": "H125 1.13, C140 1.43, Ti127 2.08"}, "bader_charges_e": {"O107": -1.28, "O119": -1.27, "H125": 0.65, "Ti127": 2.32, "O142": -1.24}, "gap_eV": {"r²SCAN+rVV10": 3.37, "HSE06-D3(BJ)": 4.68}, "dipole_e_Å": 0.57, "other_bonds_since_the_reactants": "Zr100–O153 and Zr103–O164 formed, and Zr103–O119 parted"}, {"state": "the path's end", "is": "a minimum", "energy_eV": -2.7, "lengths_Å": {"H125–O142": 0.99, "Ti127–O119": 1.9, "O119–H125": 1.72, "Ti127–O107": 1.89, "Ti127–O142": 2.24}, "stiff_vibrations_per_cm": [1314, 1356, 3033, 3323], "bonded_neighbours_Å": {"O107": "Ti127 1.89, Zr100 2.21, Zr103 2.28, Zr97 2.41", "O119": "Ti127 1.90, Zr97 2.04", "H125": "O142 0.99", "Ti127": "O107 1.89, O119 1.90, O131 1.90, O153 1.96, O164 2.01, O142 2.24", "O142": "H125 0.99, C140 1.44, Ti127 2.24"}, "bader_charges_e": {"O107": -1.27, "O119": -1.23, "H125": 0.67, "Ti127": 2.31, "O142": -1.25}, "gap_eV": {"r²SCAN+rVV10": 3.2, "HSE06-D3(BJ)": 4.54}, "dipole_e_Å": 0.68, "other_bonds_since_the_reactants": "Zr100–O153 and Zr103–O164 formed, and Zr103–O119 parted"}, {"state": "the surface after the step", "is": "a minimum", "lengths_Å": {"Ti127–O119": 1.76, "Ti127–O107": 2.03}, "bonded_neighbours_Å": {"O107": "Ti127 2.03, Zr100 2.21, Zr103 2.22, Zr97 2.28", "O119": "Ti127 1.76, Zr97 2.10", "Ti127": "O119 1.76, O131 1.81, O153 1.95, O164 1.98, O107 2.03"}, "bader_charges_e": {"O107": -1.34, "O119": -1.15, "Ti127": 2.25}, "gap_eV": {"r²SCAN+rVV10": 4.13, "HSE06-D3(BJ)": 5.39}, "band_edges_from_the_vacuum_eV": {"r²SCAN+rVV10": {"highest_filled": -6.06, "lowest_empty": -1.93}, "HSE06-D3(BJ)": {"highest_filled": -6.8, "lowest_empty": -1.41}}, "dipole_e_Å": 0.34, "other_bonds_since_the_reactants": "Zr100–O153 and Zr103–O164 formed, and Zr103–O119 parted"}, {"state": "the leaving gas", "is": "a molecule of C₃H₈O", "lengths_Å": {"H125–O142": 0.96}, "stiff_vibrations_per_cm": [1330, 1383, 2949, 3785], "bonded_neighbours_Å": {"H125": "O142 0.96", "O142": "H125 0.96, C140 1.43"}, "bader_charges_e": {"H125": 0.61, "O142": -1.18}, "homo_lumo_gap_eV": {"r²SCAN+rVV10": 6.24, "HSE06-D3(BJ)": 6.86}}]}, "structures": {"about": "Positions in Å of the reacting groups and the atoms that hold them, with the vacuum along +z. The slab is periodic in its plane, so two bonded atoms may be printed a cell apart. The minima and saddles are r²SCAN+rVV10's.", "the path's start": "Zr97 7.70 2.03 14.39; Zr100 10.25 -0.46 14.55; Zr103 10.77 3.68 14.80; O107 9.88 1.63 15.18; O119 7.82 1.69 16.49; H125 7.09 1.85 17.09; Ti127 9.82 1.54 17.22; C128 12.09 1.71 20.18; C129 12.48 2.11 18.76; C130 13.93 1.76 18.49; O131 11.64 1.47 17.80; H132 11.02 1.81 20.34; H133 12.37 0.67 20.38; H134 12.62 2.34 20.90; H135 12.36 3.20 18.66; H136 14.09 0.68 18.58; H137 14.24 2.08 17.49; H138 14.58 2.26 19.22; C139 8.30 2.61 20.89; C140 8.15 1.44 19.93; C141 6.71 1.32 19.44; O142 9.06 1.55 18.86; H143 9.33 2.70 21.25; H144 8.03 3.55 20.39; H145 7.65 2.48 21.75; H146 8.41 0.52 20.47; H147 6.60 0.50 18.73; H148 6.04 1.13 20.28; H149 6.39 2.26 18.97; C150 8.62 -1.75 18.23; C151 10.00 -1.52 17.64; C152 11.07 -1.42 18.70; O153 9.99 -0.37 16.78; H154 8.40 -1.00 18.99; H155 7.85 -1.71 17.46; H156 8.58 -2.74 18.70; H157 10.25 -2.37 16.99; H158 10.84 -0.63 19.41; H159 12.05 -1.22 18.25; H160 11.12 -2.37 19.24; C161 8.68 5.00 18.15; C162 10.07 4.41 18.01; C163 11.13 5.49 17.90; O164 10.09 3.50 16.90; H165 8.61 5.61 19.06; H166 7.93 4.21 18.21; H167 8.45 5.62 17.29; H168 10.29 3.81 18.91; H169 11.27 5.97 18.87; H170 12.09 5.08 17.57; H171 10.83 6.27 17.19", "the saddle": "Zr97 7.66 2.02 14.47; Zr100 10.26 -0.49 14.51; Zr103 10.77 3.70 14.79; O107 9.94 1.60 15.16; O119 7.78 1.61 16.47; H125 7.70 1.68 17.75; Ti127 9.70 1.52 17.05; C128 11.63 1.71 20.45; C129 12.14 2.05 19.06; C130 13.55 1.51 18.82; O131 11.26 1.54 18.08; H132 10.62 2.11 20.60; H133 11.59 0.63 20.61; H134 12.28 2.14 21.22; H135 12.19 3.14 18.97; H136 13.56 0.41 18.85; H137 13.94 1.84 17.86; H138 14.23 1.88 19.60; C139 7.77 2.84 20.68; C140 7.90 1.50 19.98; C141 6.56 0.77 19.91; O142 8.39 1.68 18.65; H143 8.72 3.37 20.68; H144 7.03 3.46 20.19; H145 7.47 2.68 21.72; H146 8.63 0.88 20.51; H147 6.66 -0.19 19.40; H148 6.18 0.59 20.92; H149 5.83 1.38 19.37; C150 8.98 -1.62 18.56; C151 10.13 -1.54 17.59; C152 11.49 -1.61 18.26; O153 10.01 -0.39 16.75; H154 9.04 -0.82 19.30; H155 8.03 -1.54 18.02; H156 8.99 -2.59 19.08; H157 10.05 -2.41 16.92; H158 11.59 -0.83 19.02; H159 12.29 -1.49 17.53; H160 11.60 -2.58 18.75; C161 8.67 5.07 18.10; C162 10.00 4.36 17.96; C163 11.17 5.33 17.92; O164 9.98 3.49 16.81; H165 8.61 5.57 19.07; H166 7.84 4.37 18.02; H167 8.56 5.81 17.31; H168 10.13 3.70 18.83; H169 11.31 5.77 18.91; H170 12.10 4.85 17.61; H171 10.96 6.15 17.22", "the path's end": "Zr97 7.67 2.02 14.49; Zr100 10.27 -0.49 14.51; Zr103 10.77 3.71 14.78; O107 9.95 1.61 15.14; O119 7.81 1.63 16.49; H125 7.60 1.74 18.20; Ti127 9.64 1.53 17.00; C128 11.59 1.75 20.45; C129 12.09 2.06 19.05; C130 13.49 1.51 18.81; O131 11.20 1.55 18.08; H132 10.61 2.20 20.62; H133 11.51 0.67 20.61; H134 12.29 2.15 21.20; H135 12.15 3.15 18.94; H136 13.49 0.41 18.85; H137 13.88 1.83 17.84; H138 14.17 1.88 19.57; C139 7.81 2.91 20.86; C140 7.94 1.55 20.20; C141 6.64 0.77 20.24; O142 8.36 1.70 18.83; H143 8.75 3.48 20.78; H144 7.02 3.50 20.38; H145 7.57 2.80 21.92; H146 8.74 0.98 20.69; H147 6.74 -0.20 19.76; H148 6.32 0.62 21.28; H149 5.85 1.33 19.73; C150 8.97 -1.56 18.61; C151 10.09 -1.52 17.60; C152 11.46 -1.61 18.23; O153 9.97 -0.39 16.74; H154 9.08 -0.74 19.33; H155 8.00 -1.46 18.11; H156 8.98 -2.51 19.15; H157 9.96 -2.40 16.95; H158 11.60 -0.82 18.97; H159 12.25 -1.51 17.48; H160 11.58 -2.58 18.73; C161 8.62 5.05 18.09; C162 9.96 4.36 17.95; C163 11.11 5.36 17.92; O164 9.96 3.50 16.79; H165 8.55 5.56 19.06; H166 7.80 4.33 18.02; H167 8.49 5.79 17.30; H168 10.10 3.70 18.82; H169 11.24 5.79 18.92; H170 12.04 4.89 17.62; H171 10.89 6.18 17.23"}, "run_times": ["search for the step's paths with the learned potential PET-MAD and D3(BJ) (171 atoms): 9,039 s on 16 vCPUs (AMD EPYC).", "first guesses at the step's saddles with the learned potential PET-MAD and D3(BJ) (171 atoms): 948 s on 16 vCPUs (AMD EPYC).", "searches for saddles and their ends with a learned potential, and not DFT, 3 runs (171 atoms): 20 to 764 s each on one shared H100.", "turning groups about their bonds, with no energies: 7 s on 4 vCPUs (AMD EPYC).", "relaxations with a learned potential, and not DFT, 2 runs (159 to 171 atoms): 60 to 91 s each on one shared H100.", "checks of the proposed structures with the learned potential PET-MAD and D3(BJ), 2 runs (171 atoms): 123 to 960 s each on 8 vCPUs (AMD EPYC).", "r²SCAN+rVV10 relaxation in VASP, with the learned potential PET-MAD choosing the steps, 11 runs (126 to 171 atoms): 531 to 3,620 s each on 32 vCPUs (AMD EPYC, Intel Xeon).", "r²SCAN+rVV10 single point in VASP, after a rough start in RPBE, 14 runs (126 to 171 atoms): 423 to 2,142 s each on 32 vCPUs (AMD EPYC, Intel Xeon).", "r²SCAN+rVV10 relaxation of a molecule in VASP, with the learned potential PET-MAD choosing the steps, 4 runs (12 to 45 atoms): 161 to 8,693 s each on 8 vCPUs (AMD EPYC).", "r²SCAN+rVV10 single point of a molecule in VASP, after a rough start in RPBE, 3 runs (12 to 45 atoms): 151 to 756 s each on 8 vCPUs (AMD EPYC, Intel Xeon).", "r²SCAN+rVV10 search for saddles and their ends in VASP, with the learned potential PET-MAD choosing the steps (171 atoms): 22,420 s on 32 vCPUs (AMD EPYC).", "search for the lowest product with the learned potential PET-MAD and D3(BJ) (171 atoms): 1,192 s on 16 vCPUs (AMD EPYC).", "rev-vdW-DF2 single point in VASP, after a rough start in RPBE, 6 runs (126 to 171 atoms): 282 to 1,805 s each on 16 vCPUs (AMD EPYC, Intel Xeon).", "RPBE single point in VASP, after a rough start in RPBE, 6 runs (126 to 171 atoms): 358 to 1,483 s each on 16 vCPUs (AMD EPYC, Intel Xeon).", "HSE06-D3(BJ) single point in VASP, after a rough start in RPBE, 6 runs (126 to 171 atoms): 1,284 to 6,127 s each on 32 vCPUs (AMD EPYC, Intel Xeon).", "rev-vdW-DF2 single point of a molecule in VASP, after a rough start in RPBE, 2 runs (12 to 45 atoms): 70 to 410 s each on 8 vCPUs (AMD EPYC, Intel Xeon).", "RPBE single point of a molecule in VASP, after a rough start in RPBE, 2 runs (12 to 45 atoms): 33 to 254 s each on 8 vCPUs (AMD EPYC).", "HSE06-D3(BJ) single point of a molecule in VASP, after a rough start in RPBE, 2 runs (12 to 45 atoms): 62 to 350 s each on 8 vCPUs (AMD EPYC).", "r²SCAN+rVV10 force constants by finite differences in VASP, 5 runs (126 to 171 atoms): 4,919 to 25,234 s each on 32 vCPUs (AMD EPYC, Intel Xeon).", "r²SCAN+rVV10 force constants by finite differences in VASP, 2 runs (12 to 45 atoms): 1,025 to 22,636 s each on 8 vCPUs (AMD EPYC, Intel Xeon)."]}